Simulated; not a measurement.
{"formula": "SrCuSeF", "space_group": "P4/nmm", "property": "point defect", "of": {"defect": "Sr on Cu's site"}, "method": {"name": "HSE06 supercell at one k-point, with the atoms held where r²SCAN left them after a search in PBEsol, and corrected for its size", "program": "VASP 6.6.1, with our DFT code for the band gap and the permittivities, and pydefect 0.10.1 for the correction", "known_error": "This sort of defect wasn't checked systematically, but donors' levels deeper than 0.1 eV were 0.3 eV from measured ones on average, and anion vacancies' 0.5 eV."}, "notes": ["Charges from +1 to −1 were calculated, in a supercell of 64 atoms whose images lie 11.5 Å apart. There, at one mean-value k-point, away from Γ, VASP relaxed twelve defect structures with PBEsol, and then, with r²SCAN, the best at each charge that the defect held. A relaxation stops, often at its first step in the second functional, once it is predicted to gain under 4 meV more in the first or 8 meV in the second, and that gain is counted. One that runs out of steps may have up to 50 meV left. The size correction (after Kumagai and Oba) uses a static permittivity of 11.5 to 12.7 by axis.", "This Sr has its usual valence at a charge of +1, so at −1 the last electrons may be trapped on the host's atoms beside it. Only the nearest neighbours are listed, so longer bonds may be left out.", "The remaining notes are on the crystal's structure and ground state.", "r²SCAN puts Cu's and Ag's filled d levels too high, so such a compound's gap is typically 0.6 to 1.1 eV too narrow, and can close."], "caution": "Some of these results are doubtful; see the notes after them.", "structure": {"origin_choice": 2, "cell": {"a": 4.05, "c": 8.846}, "sites": [["Sr", "2c", 0.25, 0.25, 0.3392], ["Cu", "2a", 0.75, 0.25, 0], ["Se", "2c", 0.25, 0.25, 0.8318], ["F", "2b", 0.75, 0.25, 0.5]], "relaxed_in": "r²SCAN", "starting_structure": "a calculated one from the Materials Project"}, "values": {"host_band_gap_eV": 2.49, "stable_charges": null, "transition_levels": [{"charges": "+1/-1", "above_valence_band_eV": null, "below_conduction_band_eV": null}]}, "ground_state": {"method": "r²SCAN", "program": "our DFT code", "energy_above_hull_meV_per_atom": 0, "magnetic_order": "none"}, "notes_on_the_results": {"notes": ["VASP then ran HSE06 on two of the defect's structures and on the perfect cell, with the atoms held. Those are the states that were stable in r²SCAN or might become so, and the hybrid hasn't tested any other charge. The valence-band top is the perfect cell's highest level, moved by r²SCAN's step from its k-point to the true top, and the gap of 2.5 eV is HSE06's by our DFT code.", "As the Fermi level rises through the gap, the defect's charge seems to go from +1 to −1. (+1/−1) isn't settled: at a charge of 0, the search for a trapped electron found only one that has at most a quarter of its orbital on any one atom, and whose depth this method can't give. Such a carrier can still be a small polaron that one atom shares with its neighbours. By r²SCAN or r²SCAN+rVV10, with the self-interaction taken out, most that we examined had over two thirds of their orbital on seven atoms. Whatever that state's energy, the charges +1 and −1 cross 2.26 eV above the valence-band top and 0.22 eV below the conduction-band bottom, so the donor level is at least that deep. The charge of −1 may not be stable at all, since the state at a charge of 0 may lie lower.", "Counting from the valence-band top, the study from r²SCAN's energies, in the same gap, has (+1/−1) unsettled at 2.18 eV. Not all of that study's levels are settled.", "At a charge of +1, it has 4 Se at 2.74 to 2.83 Å and 4 Cu at 3.13 to 3.21 Å, where Cu had 4 Se at 2.51 Å and 4 Cu at 2.86 Å. At a charge of −1, it has 4 Se at 2.79 to 2.87 Å and 5 Cu at 2.92 to 3.28 Å, where Cu had 4 Se at 2.51 Å and 4 Cu at 2.86 Å, and lies 0.3 Å off the site, and one Cu atom has moved 0.9 Å towards the defect's site.", "HSE06 often makes so wide a gap too narrow, by a few tenths of an eV or, in the widest, by over 2 eV, so levels may lie further from one edge or both than is given, and one just inside the true gap may be missed."]}, "run_times": {"this_property": ["Our DFT code, r²SCAN single point (8 atoms, 64 k-points): 6 s on 4 vCPUs (AMD EPYC).", "Our DFT code, HSE06 single point (8 atoms, 64 k-points): 15 s on 16 vCPUs (AMD EPYC).", "Our DFT code, r²SCAN single point with band energies (8 atoms, 128 k-points, bands at 4 k-points): 8 s on 4 vCPUs (AMD EPYC).", "Our DFT code, r²SCAN DFPT Γ-point phonons, permittivity and Born charges with their ground state (8 atoms, 100 k-points, further k-points of its own for the field's response): 36 s on 16 vCPUs (AMD EPYC).", "pydefect, finite-size charge corrections, 19 runs: 2 to 4 s each on 4 vCPUs, summing to 59 s.", "Its runs, timed or not, include those on the perfect crystal, and the semilocal search for the defect's structures."]}}